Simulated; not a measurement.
{"formula": "AsN4S4F5", "space_group": "P2_1/m", "property": "electric field gradients and quadrupole couplings", "method": {"name": "r²SCAN+rVV10", "program": "dft", "known_error": "In our tests on 74 crystals, 83 quadrupole couplings of various elements lay typically 10% from the measured ones, and within 25% four times in five, though small ones can be far off."}, "notes": ["The gradients are for atoms at rest. Vzz is the tensor's principal value of largest size. A coupling is the size of eQVzz/h, for the isotope's tabulated quadrupole moment Q (Stone, IAEA, INDC(NDS)-0833, 2021). A site's number counts its element's sites in the structure's order."], "caution": "Some of these results are doubtful; see the notes after them.", "values": {"sites": {"As": {"Vzz_1e21_V_per_m2": -2.53, "asymmetry": 0.03, "Vzz_axis": "along its bonds to F and N", "isotope": "75As", "quadrupole_coupling_size_MHz": 19.1, "highest_NQR_line_MHz": 9.53}, "N1": {"Vzz_1e21_V_per_m2": -11.0, "asymmetry": 0.27, "isotope": "14N", "quadrupole_coupling_size_MHz": 5.43, "highest_NQR_line_MHz": 4.44}, "N2": {"Vzz_1e21_V_per_m2": 7.03, "asymmetry": 0.96, "isotope": "14N", "quadrupole_coupling_size_MHz": 3.48, "highest_NQR_line_MHz": 3.44}, "N3": {"Vzz_1e21_V_per_m2": -7.3, "asymmetry": 0.26, "isotope": "14N", "quadrupole_coupling_size_MHz": 3.61, "highest_NQR_line_MHz": 2.94}, "S1": {"Vzz_1e21_V_per_m2": 17.4, "asymmetry": 0.39, "isotope": "33S", "quadrupole_coupling_size_MHz": 29.2, "highest_NQR_line_MHz": 15.0}, "S2": {"Vzz_1e21_V_per_m2": 22.2, "asymmetry": 0.99, "isotope": "33S", "quadrupole_coupling_size_MHz": 37.2, "highest_NQR_line_MHz": 21.4}, "F1": {"Vzz_1e21_V_per_m2": 20.1, "asymmetry": 0.01}, "F2": {"Vzz_1e21_V_per_m2": 19.0, "asymmetry": 0.06}, "F3": {"Vzz_1e21_V_per_m2": 19.1, "asymmetry": 0.06}}}, "structure": {"cell": {"a": 5.467, "b": 10.859, "c": 7.643, "beta": 108.75}, "sites": [["As", "2e", 0.139, 0.25, 0.1449], ["N", "2e", 0.284, 0.25, 0.945], ["N", "2e", 0.7216, 0.25, 0.622], ["N", "4f", 0.087, 0.0733, 0.6967], ["S", "4f", 0.1954, 0.6138, 0.4037], ["S", "4f", 0.3421, 0.1205, 0.8487], ["F", "2e", 0.0182, 0.25, 0.3283], ["F", "4f", 0.0819, 0.6365, 0.9684], ["F", "4f", 0.3601, 0.1351, 0.2519]], "relaxed_in": "r²SCAN+rVV10", "starting_structure": "a measured one from the Crystallography Open Database"}, "ground_state": {"method": "r²SCAN+rVV10", "program": "dft", "energy_above_hull_meV_per_atom": 271, "magnetic_order": "none"}, "notes_on_the_results": {"notes": ["By Löwdin's projections, As's p orbital along the axis of Vzz holds 0.64 electrons, and the two across it 0.56 each on average. These counts move charge from anions to cations, so they compare only between sites with like neighbours, and to about 0.03 electron. In our tests an imbalance of under 0.2 electron followed the gradient poorly.", "Where the asymmetry is near 1, Vzz's sign and axis say little.", "The remaining notes are on the crystal's structure and ground state.", "In our tests on crystals of molecules, so narrow a gap in r²SCAN+rVV10 was typically 25 to 40% narrower than HSE06's, which may itself be too narrow."]}, "run_times": {"this_property": ["r²SCAN+rVV10 single point with electric field gradients (28 atoms, 108 k-points): 18 s on 16 vCPUs (Intel Xeon).", "r²SCAN+rVV10 single point (28 atoms, 108 k-points): 34 s on 16 vCPUs (Intel Xeon).", "Together these used 14 vCPU-minutes."]}}